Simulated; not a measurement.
{"formula": "MnCl2·H2O", "space_group": "Pnma", "property": "lattice thermal conductivity", "of": {"temperature_K": 300}, "method": {"name": "harmonic phonons by finite displacements in r²SCAN+U+rVV10", "program": "Our DFT code for the forces and phonopy 4.13 for the interpolation, with our own scripts for the force constants and sums", "known_error": "In our tests of r²SCAN, 11 of 136 crystals with a measured structure had an imaginary mode, and in 7 crystals whose lowest mode was at 20i to 73i cm⁻¹, VASP's lay within 9 cm⁻¹ of it."}, "notes": ["Wavevectors q are in the reciprocal axes of the conventional cell.", "The remaining notes are on the crystal's structure and ground state.", "In our tests on five chlorides and bromides, the gap in r²SCAN with a U was up to 1.5 eV too narrow.", "r²SCAN+U+rVV10 can choose the wrong magnetic order, or give one to a crystal that really has none."], "caution": "The crystal's structure or ground state is in some doubt; see the notes after the results.", "structure": {"cell": {"a": 8.957, "b": 3.669, "c": 11.35}, "sites": [["Mn", "4c", 0.1835, 0.25, 0.0193], ["O", "4c", 0.34, 0.25, 0.1571], ["H", "4c", 0.3139, 0.25, 0.2402], ["H", "4c", 0.448, 0.25, 0.1494], ["Cl", "4c", 0.1856, 0.25, 0.4084], ["Cl", "4c", 0.4657, 0.25, 0.6287]], "relaxed_in": "r²SCAN+U+rVV10 (U = 1.7 eV on Mn)", "starting_structure": "a measured one, of the deuterated compound, from the Crystallography Open Database"}, "values": {"conductivity_W_per_m_K": null}, "ground_state": {"method": "r²SCAN+U+rVV10", "program": "our DFT code", "energy_above_hull_meV_per_atom": 0, "magnetic_order": "antiferromagnetic", "kind_of_order_is_decided_in_this_method": false}, "notes_on_the_results": {"notes": ["No conductivity was calculated, since the Boltzmann equation needs every phonon to be real.", "There are imaginary modes at 3 of the 8 wavevectors that were calculated. The lowest calculated mode is 31i cm⁻¹ at q = (1/2, 0, 1/2). It has 49% of its kinetic energy on O, 32% on Cl and 19% on Mn, and moves the atoms mostly along b. O moves furthest. So the crystal would distort at 0 K, unless zero-point motion prevents it. Heat can make such a structure stable, which harmonic phonons can't show.", "The remaining notes are on the crystal's structure and ground state.", "The magnetic order is undecided, since the lowest states are too close to rank with confidence.", "The gap depends on the order: in r²SCAN+U+rVV10 and on the same k-points, another state, with a net moment of 5.0 μB per formula unit, has a gap that is 0.05 eV narrower."]}, "run_times": {"this_property": ["Our DFT code, r²SCAN+U+rVV10 single point, 98 runs (spin-polarised): from 9 s (24 atoms, 32 k-points) to 40 s (48 atoms, 16 k-points) on 16 vCPUs (AMD EPYC), summing to 43 min.", "Our DFT code, PBEsol+U single point (24 atoms, 24 k-points, spin-polarised): 16 s on 4 vCPUs (AMD EPYC).", "Our DFT code, PBEsol+U relaxation, 2 runs (24 atoms, spin-polarised): 16 s (24 k-points, 9 steps) and 18 s (120 k-points, 2 steps) on 16 vCPUs (AMD EPYC).", "Our DFT code, PBEsol+U single point with band energies, 2 runs (24 atoms, 120 k-points, spin-polarised): 15 s (bands at 13 k-points) and 22 s (bands at 68 k-points) on 16 vCPUs (AMD EPYC).", "Our DFT code, PBEsol+U DFPT permittivity and Born charges with their ground state (24 atoms, 24 k-points, further k-points of its own for the field's response, spin-polarised): 47 s on 16 vCPUs (AMD EPYC).", "phonopy, phonon spectrum and thermal properties from given force constants (24 atoms): 9 s on 4 vCPUs (Intel Xeon).", "phonopy, phonon density of states from given force constants (24 atoms): 2 s on 4 vCPUs (Intel Xeon).", "Together these used 12 vCPU-hours."]}}